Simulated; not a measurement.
{"formula": "Ca3Hf2TaN6", "space_group": "C2/m", "property": "relaxed structure and formation energy", "method": {"name": "r²SCAN", "program": "dft", "known_error": "On compounds other than oxides and halides in our tests, it missed measured formation enthalpies by 0.06 eV per atom and volumes by 1.6% on average. Its competing phases and elements may have used any of our builds. Put on one zero, their energies agreed within 0.13 meV per atom in nine of ten, but about one magnetic run in fifty ended in another state."}, "notes": ["A learned potential took the relaxation's first steps, and DFT finished it. No distortion of lower symmetry was looked for, except any that an order of spins or orbitals brings, so the crystal may be unstable against one.", "The values with spin–orbit coupling rest on a further run, with no atom moved. All the others leave it out.", "The hull is built from a list of measured and predicted phases of these elements, in the same method. Most of those were relaxed by a learned potential and then loosely by DFT, which in a few left the potential's cell as it was.", "In our tests the cohesive energies of 22 transition metals missed by 0.4 eV per atom on average, and a compound carries its elements' errors in proportion.", "The states at the Fermi level are averaged over about 0.1 eV.", "A label such as Ca1 counts that element's sites, in the structure's order.", "The formation energy is relative to fcc Ca, hcp Hf, bcc Ta and N₂ molecules.", "Our list of phases has no other structure of this formula, so none was compared."], "values": {"formation_energy_eV_per_atom": -1.697, "energy_above_hull_meV_per_atom": 0, "cohesive_energy_eV_per_atom": 6.34, "band_gap_eV": 0.0, "states_at_fermi_level_per_eV_per_atom": 0.15, "unenhanced_sommerfeld_coefficient_mJ_per_K2_per_mol_of_atoms": 0.34, "density_g_per_cm3": 8.14, "volume_Å3_per_atom": 12.62, "magnetic_order": "none", "formation_energy_with_spin_orbit_eV_per_atom": -1.694, "band_gap_with_spin_orbit_eV": 0.0, "states_at_fermi_level_with_spin_orbit_per_eV_per_atom": 0.15, "dimensions_of_bonding": 3, "is_polar": false, "nearest_neighbours_Å": {"Ta–N": 2.15, "Hf–N": 2.21, "Ca–N": 2.43}, "neighbours": {"Ca1 and Ca2": "6 N at 2.43 to 2.52 Å [CaN₆ octahedron, angles 80 to 99°]", "Hf": "6 N (2 at 2.21, 1 at 2.22 and 3 at 2.24 Å), 2 Ta at 3.24 Å and 4 Hf at 3.24 Å [HfN₆ octahedron, angles 84 to 95°]", "Ta": "6 N (2 at 2.15 and 4 at 2.19 Å), 4 Hf at 3.24 Å and 2 Ta at 3.24 Å [TaN₆ octahedron, angles 84 to 96°]", "N1": "1 Ta at 2.15 Å, 2 Hf at 2.24 Å and 3 Ca (2 at 2.44 and 1 at 2.52 Å)", "N2": "3 Hf (2 at 2.21 and 1 at 2.22 Å) and 3 Ca (1 at 2.45 and 2 at 2.46 Å)", "N3": "2 Ta at 2.19 Å, 1 Hf at 2.24 Å and 3 Ca (1 at 2.43 and 2 at 2.49 Å)"}, "shortest_distances_of_other_pairs_Å": {"Ca–Ca": 3.24, "Ca–Hf": 3.34, "Ca–Ta": 3.35}, "lowest_mixture_of_other_formulas": [{"formula": "CaHfN2", "space_group": "R-3m", "share_of_atoms": 0.667, "formation_energy_eV_per_atom": -1.818, "structure_is_from": "the Materials Project"}, {"formula": "Ca2TaN3", "space_group": "Cmc2_1", "share_of_atoms": 0.25, "formation_energy_eV_per_atom": -1.48, "structure_is_by_analogy": true}, {"formula": "TaN", "space_group": "P-62m", "share_of_atoms": 0.083, "formation_energy_eV_per_atom": -1.359, "structure_is_from": "the Materials Project"}], "energy_above_that_mixture_meV_per_atom": -1}, "structure": {"cell": {"a": 14.521, "b": 3.238, "c": 6.705, "beta": 106.02}, "sites": [["Ca", "2a", 0, 0, 0], ["Ca", "4i", 0.3336, 0, 0.6664], ["Hf", "4i", 0.3337, 0, 0.166], ["Ta", "2c", 0, 0, 0.5], ["N", "4i", 0.154, 0, 0.5977], ["N", "4i", 0.1744, 0, 0.0635], ["N", "4i", 0.494, 0, 0.2778]], "relaxed_in": "r²SCAN", "before_relaxation": {"source": "a calculated one from the Alexandria database", "space_group": "C2/m", "cell": {"a": 14.588, "b": 3.252, "c": 6.736, "beta": 106.04}, "sites": [["Ca", "2a", 0, 0, 0], ["Ca", "4i", 0.3336, 0, 0.6665], ["Hf", "4i", 0.3336, 0, 0.166], ["Ta", "2c", 0, 0, 0.5], ["N", "4i", 0.1544, 0, 0.5982], ["N", "4i", 0.1745, 0, 0.063], ["N", "4i", 0.4939, 0, 0.2775]]}}, "notes_on_the_results": {"notes": ["Through its 6 N, Ca1 shares edges with 6 Ca, 4 Hf and 2 Ta, and corners with 2 Hf and 4 Ta. Through its 6 N, Ca2 shares edges with 6 Ca, 4 Hf and 2 Ta, and corners with 5 Hf and 1 Ta. Through its 6 N, Hf shares edges with 6 Ca, 4 Hf and 2 Ta, and corners with 6 Ca. Through its 6 N, Ta shares edges with 6 Ca, 4 Hf and 2 Ta, and corners with 6 Ca.", "No lower state came from starting with parallel spins.", "Its Fermi level lies about 1.2 eV above a gap of about 0.6 eV, with 1 electron between them for every 12 atoms."]}, "run_times": {"relaxation_and_ground_state": ["The learned potential PET-MAD, first guess at the structure, which DFT may not use (12 atoms): 14 s on 4 vCPUs (AMD EPYC).", "r²SCAN single point, 2 runs (12 atoms): 17 s (80 k-points, spin-polarised) and 23 s (240 k-points, light settings) on 4 vCPUs (AMD EPYC).", "r²SCAN single point, 3 runs (12 atoms): from 10 s (240 k-points, spin-polarised, light settings) to 13 s (600 k-points) on 16 vCPUs (AMD EPYC), summing to 35 s.", "r²SCAN relaxation, 2 runs (12 atoms): 20 s (288 k-points, 5 steps) and 26 s (600 k-points, 4 steps) on 16 vCPUs (AMD EPYC).", "r²SCAN single point with band energies (12 atoms, 288 k-points, bands at 404 k-points): 15 s on 16 vCPUs (AMD EPYC).", "r²SCAN single point with density of states (12 atoms, 135 k-points, 1,080-point k-mesh for the density of states): 9 s on 16 vCPUs (AMD EPYC).", "r²SCAN+SOC single point with density of states (12 atoms, 135 k-points, 1,080-point k-mesh for the density of states): 48 s on 16 vCPUs (AMD EPYC).", "Together these used 44 vCPU-minutes."]}}